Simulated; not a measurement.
{"step": "SiBr2N(CH3)2* → N(CH3)2* + SiBr2*", "face": "tetragonal MoSi₂(112)", "about": "Part of a network of reactions for the thermal atomic layer deposition of MoSi2 on itself. The slab was cut from the crystal at rev-vdW-DF2's lattice (a = 3.215, c = 7.867 Å), and is 8.3 Å thick, with its lowest 57% of atoms held and Si outermost. In rev-vdW-DF2 it had the lowest surface energy of 19 endings of 9 low-index faces that aren't polar, each in its smallest cell, at chemical potentials midway between those of the film's equilibria with its two neighbouring solids. In rev-vdW-DF2's tests of this slab with Cl, CO and an adatom, a finer k-mesh than the energies' moved an energy of adsorption by up to 0.02 eV (1.8%), a wider cell (where the site was the same) by 0.03 eV (2.3%), and more held layers by 0.09 eV (7.4%), where the percentages are of those energies' mean size. Its outer atoms shift off their symmetric places, in patterns that lie within 0.02 eV a cell of one another. The film is taken to be this form of the crystal, though it may grow in another, or be amorphous.", "method": "Plane-wave PAW DFT in our DFT code. rev-vdW-DF2 made the structures and vibrations, from starts that learned potentials proposed, and r²SCAN+rVV10, optB88-vdW and RPBE are single points on those structures. optB88-vdW is close kin to rev-vdW-DF2, so their agreement shows little, and RPBE has no dispersion, so it binds large fragments too weakly. A star marks what is adsorbed. Each fragment is alone in its cell on a clean face, where a film that grows is crowded and rough. Energies are electronic, with no zero-point energy unless they say so. The slab is Mo24Si60, with its lowest 48 atoms held, in a cell of 1.24 nm² by 25 Å, with a dipole correction. Its k-mesh is 2×2 shifted for structures and 3×3 for energies, which are extrapolated from a Gaussian smearing of 0.2 eV. Each energy had a search for lower electronic states. rev-vdW-DF2's also tested for a magnet, and the other methods have spin only where it found one. Wavenumbers are with the slab held still, so by the reduced mass the stretch of a bond to one of its atoms is too low, by up to about half where that atom is much the lighter. Reactants and products are each at their lowest found, and apart, from runs that aren't among those timed here. Atoms count as bonded within 1.22 times the sum of their covalent radii plus 0.1 Å, and hollows of different stacking aren't told apart.", "search": "The learned potential PET-MAD began 18 scans and 40 guesses with the bonds half made, and refined the lowest, which it also tried at 24 other places. Another learned potential climbed from 32 copies of the lowest tops. DFT tried 2 of the lowest paths, and a lower one may exist. Moves between sites and conformers are taken to be faster than the step. One calculator jumped between all these structures, which is the likely cause of any warning on its trajectory's energy.", "known_errors": ["Against 15 barriers of small molecules on Ru, Rh, Ir and NiAl, derived from measurements (three are those of functionals that match molecular beams, one of them RPBE), the mean absolute error was 0.41 eV (46% of the mean size) in rev-vdW-DF2, 0.50 (55%) in r²SCAN+rVV10, 0.35 (39%) in optB88-vdW and 0.16 (18%) in RPBE. On average rev-vdW-DF2 put the 7 from the gas 0.56 eV (77%) too low, the 5 splittings on the surface 0.29 eV (31%) too low and the 3 recombinations 0.28 eV (22%) too high. In rev-vdW-DF2, 29 differences between them of over 0.2 eV (0.87 on average) were 58% off, and 86% had the right sign. So rev-vdW-DF2 missed our pass mark (0.2 eV and 25%, with differences under 50% off and 85% right in sign). RPBE met it. Trends between faces are barely tested. No measured case had a halogen, a precursor or a large ligand, or was on Mo or a silicide.", "A random 162 steps were searched again on PET-MAD alone, about three times as hard and from another seed. In rev-vdW-DF2 its top was over 0.1 eV lower (about 14% of a typical barrier) in 24, and that much higher in 11. Only 10 of the lower ones were converged saddles that lead to the products, and those were at most 0.5 eV lower.", "As a test of the program alone, VASP made r²SCAN+rVV10 single points on the same structures for 1099 steps of smaller fragments without spin. Its barriers differed from our DFT code's by a mean 0.004 eV (0.6% of their mean size), and by at most 0.03."], "outcome": "The top is a saddle that was converged on DFT's forces, with a negative curvature along its mode. DFT relaxations from its two sides gave the structures before and after it. Those could stop at 0.05 eV/Å, so either may be a shelf and no true minimum.", "top_above_the_reactants_eV": {"rev-vdW-DF2": 0.29, "r²SCAN+rVV10": 0.35, "optB88-vdW": 0.24, "RPBE": 0.17, "range": "0.18 eV, 69% of their mean size (0.11 eV without RPBE)"}, "reaction_energy_eV": {"rev-vdW-DF2": 0.17, "r²SCAN+rVV10": 0.18, "optB88-vdW": 0.12, "RPBE": -0.23, "range": "0.41 eV, 234% of their mean size (0.06 eV without RPBE)", "signs": "differ, but only by RPBE's"}, "rates": {"about": "By transition-state theory, at kT/h over the highest in free energy of the top and the two sides, with no tunnelling, diffusion or count of equivalent paths. Where two fragments meet, a constant is per site, and is to be multiplied by both coverages. The adsorbate's atoms vibrate harmonically on a rigid slab, with imaginary modes and those under 50 cm⁻¹ raised to that, which understates the entropy of what is loosely bound.", "°C": [200, 300, 400], "forward": {"rev-vdW-DF2_zero_point_change_to_the_top_eV": -0.05, "rev-vdW-DF2_prefactor_over_the_top_at_300_°C_per_s": "1.0e+13", "log10_rate_constant_per_s": {"rev-vdW-DF2": [10.4, 10.9, 11.3], "r²SCAN+rVV10": [9.7, 10.3, 10.8], "optB88-vdW": [10.9, 11.3, 11.6], "RPBE": [11.7, 11.9, 12.1], "range": [2.0, 1.6, 1.3], "range_without_RPBE": [1.2, 1.0, 0.8]}}, "backward": {"rev-vdW-DF2_zero_point_change_to_the_top_eV": 0.0, "rev-vdW-DF2_prefactor_over_the_top_at_300_°C_per_s": "2.2e+11", "log10_rate_constant_per_s": {"rev-vdW-DF2": [10.2, 10.4, 10.5], "r²SCAN+rVV10": [9.5, 9.8, 10.0], "optB88-vdW": [10.1, 10.3, 10.4], "RPBE": [7.0, 7.8, 8.3], "range": [3.2, 2.6, 2.2], "range_without_RPBE": [0.7, 0.6, 0.5]}}}, "in_rev-vdW-DF2": {"apart": {"SiBr2N(CH3)2*": "N to 1 Si; Si to 1 Mo and 1 Si", "SiBr2*": "Si to 1 Mo and 1 Si", "N(CH3)2*": "N to 1 Si"}, "along_the_path": {"before": {"eV_against_the_top_on_the_structures_mesh": -0.25, "parting_N5–Si10_Å": 1.94, "bonded": "N to 1 Si; Si to 1 Mo and 2 Si"}, "top": {"eV_against_the_top_on_the_structures_mesh": 0.0, "parting_N5–Si10_Å": 2.7, "bonded": "N to 1 Si; Si to 1 Mo and 1 Si"}, "after": {"eV_against_the_top_on_the_structures_mesh": -0.01, "parting_N5–Si10_Å": 3.04, "bonded": "N to 1 Si; Si to 1 Mo and 1 Si"}}, "at_the_top": {"bonds_to_the_slab_Å": {"N5–Si(s)": [1.8], "Si10–Si(s)": [2.36], "Si10–Mo(s)": [2.54]}, "own_bonds_Å": {"C1–N5": 1.47, "N5–C6": 1.47, "Si10–Br11": 2.28, "Si10–Br12": 2.27}, "bader_charge_e": -0.7, "bader_charges_e": {"C1": 0.31, "N5": -1.37, "C6": 0.31, "Si10": 1.25, "Br11": -0.63, "Br12": -0.64}, "work_function_eV": {"clean": 4.58, "with_it": 4.66}, "d_band_centre_of_the_bonded_atoms_when_clean_eV": -0.28, "largest_move_of_a_slab_atom_Å": 0.29, "wavenumbers_cm-1": "40i 31 56 72 82 87 109 142 157 182 219 225 267 279 362 394 409 528 904 1024 1064 1105 1118 1212 1382 1407 1412 1426 1429 1445 2877 2880 2965 2968 3008 3019", "structure_Å": "C1 0.00 0.00 2.51; H2 -0.89 0.37 1.98; H3 0.78 0.79 2.47; H4 -0.27 -0.19 3.56; N5 0.48 -1.25 1.90; C6 1.67 -1.72 2.62; H7 1.40 -1.92 3.67; H8 2.48 -0.96 2.60; H9 2.05 -2.65 2.18; Si10 -1.47 -3.04 1.41; Br11 -0.31 -4.50 2.72; Br12 -2.86 -1.88 2.78; Si(s) 0.65 -1.23 0.11; Mo(s) -1.22 -2.68 -1.10; Si(s) -2.87 -4.49 0.18"}}, "run_times": ["a search for a fragment's poses with the learned potential PET-MAD (96 atoms): 608 s on 16 vCPUs (AMD EPYC).", "a search for a step's saddles with the learned potential PET-MAD (96 atoms): 596 s on 16 vCPUs (AMD EPYC).", "rev-vdW-DF2 search for a saddle and its ends in our DFT code, with the learned potential PET-MAD choosing the steps (96 atoms): 529 s on 16 vCPUs (AMD EPYC).", "rev-vdW-DF2 relaxation of a slab in our DFT code (84 atoms): 23 s on 16 vCPUs (AMD EPYC).", "rev-vdW-DF2 single point on a slab in our DFT code, with a search for lower electronic states, 3 runs (84 to 96 atoms): 16 to 315 s each on 16 vCPUs (AMD EPYC).", "r²SCAN+rVV10 single point on a slab in our DFT code, with a search for lower electronic states, 2 runs (84 to 96 atoms): 92 to 172 s each on 16 vCPUs (AMD EPYC).", "optB88-vdW single point on a slab in our DFT code, with a search for lower electronic states, 2 runs (84 to 96 atoms): 29 to 61 s each on 16 vCPUs (AMD EPYC).", "RPBE single point on a slab in our DFT code, with a search for lower electronic states, 2 runs (84 to 96 atoms): 41 to 52 s each on 16 vCPUs (AMD EPYC).", "searches for saddles and their ends with a learned potential, and not DFT (96 atoms): 28 s on one shared H100.", "rev-vdW-DF2 force constants of an adsorbate by finite differences in our DFT code, 2 runs (96 atoms): 570 to 626 s each on 16 vCPUs (AMD EPYC)."]}